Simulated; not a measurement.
{"title": "A matched pair for the selective deposition of HfO₂: HfI₄, with EtOH as the inhibitor, on Ru(0001) and on HfO₂", "precursor": "HfI₄ [hafnium tetraiodide]", "inhibitor": "EtOH [ethanol]", "co-reactant": "H₂O [water]", "series": ["Selective deposition: each precursor, after EtOH [ethanol], on two surfaces. The first is bare Ru(0001), and the second is amorphous HfO₂ with 6.7 OH per nm²", "Selective deposition: HfI₄ [hafnium tetraiodide], after each inhibitor, on two surfaces. The first is bare Ru(0001), and the second is amorphous HfO₂ with 6.7 OH per nm²"], "method": "Plane-wave PAW DFT, on periodic slabs. Learned potentials quenched any glass and proposed the poses and paths, and r²SCAN+rVV10 refined the lowest, so it gives the structures, bond lengths and charges. The other functionals' energies are single points on those structures, with hybrids only where the slab has a gap. A lower pose or path may exist, and only a few sorts of first reaction were searched. On a layer those were up to three sorts at what is left of the surface, and one attack on the inhibitor.", "known_errors": "Such calculations failed our test of whether they predict a measured selectivity. A kinetic rule, which we fixed beforehand, turned their energies into a call of growth on one surface, on the other, or with no selectivity. It was right for 22 of 50 published cases (44%), where always saying “no selectivity” is right for 25. Of the 25 selective cases it got 6 and had 3 backwards, and it called 9 of the other 25 selective. Where all the functionals agreed it was right for 19 of 38. On 24 further cases it got 11, as does that same guess. This tests the slabs, the energies and that rule together, and says nothing of any one energy's accuracy. The simpler comparisons of rates that are given here weren't tested themselves, and neither they nor the methods' agreement should be read as a forecast of whether or where a film grows. Each surface is one small, ideal patch, which is taken to stay as it is. A rate is that of the most reactive site that was found, however scarce, so a face with few such sites can seem as reactive as one with many. Steps, grain boundaries, dirt, later reactions, the precursor's decomposition in the gas and the growth of nuclei are left out, so a ratio of first steps' rates isn't a film's selectivity. This method's transition states missed our check against measurements: r²SCAN+rVV10 put 18 of 19, mostly of small molecules on silicon and metals, lower against the gas than experiments do, and was off by 0.38 eV on average (76% of their mean size, or 3.7 decades in a rate at 250 °C), and rev-vdW-DF2 by 0.30 eV (59%). A second check judged r²SCAN+rVV10's mean errors by pass marks that we fixed beforehand. Its measurements are mostly of small molecules, and its desorptions mostly of weakly bound ones, near 200 K. The 55 free-energy barriers to desorption from metals were 22% off, mostly too high, which passes, but is no better than guessing one value for all (rev-vdW-DF2 was 30% off, mostly too low, and misses). Without Au and Ag r²SCAN+rVV10's error is 32%, which would miss. The 31 on bare oxides and graphite were 18% off, which passes (rev-vdW-DF2 was 29% off, and misses). The 20 prefactors of desorption were 1.5 decades off, mostly too high, which only just passes, but is no better than guessing one value for all. The 16 free-energy barriers to a first reaction on metals were 26% off, mostly too low, which misses (rev-vdW-DF2 was 26% off, mostly too low, and misses). The 14 free-energy barriers to a layer's decomposition on metals were 51% off, mostly too high, which misses, and is no better than guessing one value for all (rev-vdW-DF2 was 50% off, and misses). The worst was four times too high, in a perfect layer that left its fragments no free site, and 3 more layers gave no value. The 10 chances that a precursor reacts at a collision were 4.2 decades off, too high in 8, which misses, and is no better than guessing one value for all (rev-vdW-DF2 was 4.0 decades off, too high in 8, and misses). About half of those references are our estimates from the dose that saturates a face, whereas the calculation is for its best site. The 12 chances that H₂ or CH₄ reacts at a collision with a metal were 1.6 decades off, too high in 12, which passes (rev-vdW-DF2 was 1.0 decades off, too high in 10, and passes). The 43 full layers' densities were 27% off, which misses. On metals the outcome was right for 42 of 43 molecules that react on heating, and 18 of 27 that leave whole, which misses. Another 5 of its slowest cases hadn't ended. No rate was checked for a precursor of Mo, Ru or Hf, on a native oxide, or for any precursor on a layer.", "definitions": "Energies are electronic ones, in eV, with no zero-point term. A binding energy, a top and a reaction energy count from the surface and the molecule apart, and are negative where they lie lower. A reaction's top is its highest saddle, or what stands in for one, and its products may lie higher still. Its barrier is that top above the whole molecule's bound state, as it's given. No barrier was searched between that state and the gas or a path's start, so the desorption barrier is taken as the binding's size. A reaction's values are those of the site where its path was followed, and its product may lie lower at another. A table of the fastest reaction's rates takes each method's own fastest at each temperature. But on a layer each reaction's way in from the gas was followed too, and gives the top where it's the harder step. A layer's loss counts from the intact layer, with any co-reactant apart. It's that of one of the better-held molecules, so a weaker one may go sooner, and the last ones later. A method that has no value for it is given r²SCAN+rVV10's in the fates. Those and the uptakes are a freshly dosed layer's, before any co-reactant. A star marks what is bound to the surface, and ·H a molecule or ligand that has taken up a hydrogen.", "rates": {"about": "Rates are by transition-state theory, from each named method's energies on r²SCAN+rVV10's structures, with a value for each temperature. The spread is the range of the methods' logarithms. rev-vdW-DF2 and optB88-vdW are close kin, so their agreement shows little. Gases are ideal, with their translation, rigid rotation, symmetry number and spin. Calculated vibrations are r²SCAN+rVV10's harmonic ones, of the whole molecule and of the surface's light atoms that it engages. A small imaginary one counts as real, and any under 50 cm⁻¹ is raised to that. Vibrations from the clean face are r²SCAN+rVV10's harmonic ones for the same sort of state without the inhibitor, so they leave out any entropy that crowding takes. Estimated vibrations come from a rule of ours, which turns a gas's rigid motions into soft vibrations and is fitted to calculated ones, so their prefactors are only typical ones. On 919 calculated states, most of them outside that fit, it misses the free energy's thermal part by 12% on average (about 13-fold in a rate at 280 °C), and by far more with bulky ligands, so it's shifted to match a like calculated state where there is one. Every site is taken to cover 0.2 nm², to match the calculated one, to ignore its neighbours and to trap each molecule that strikes it while it's empty. Desorption follows from that by detailed balance. “At once” marks a constant over kT/h, about 10¹³ s⁻¹, where this theory fails and no spread is given. A reaction's rate is how fast an unreacted site is converted for good, if that were its only reaction. A product can fall back until its by-product leaves, or until a further step uses it up, which is assumed to take a second. Only the time that a site spends unreacted is counted, unless a reaction's note says otherwise, so a rate can exceed that step's. A layer's group that leaves as a molecule counts as lost only once it's in the gas. An H atom that splits off an arriving molecule on a metal is assumed not to return. The rate includes the wait for a molecule, so it can't exceed the collisions, and methods that all reach that limit may still differ on the barrier. Tunnelling, other conformers and a weakly bound molecule's free gliding are left out, so the spread isn't the whole error. These are single steps on an ideal face, and not rates of growth.", "celsius": [150, 250, 350], "pressures_Pa": {"precursor": 10, "inhibitor": 100, "co-reactant": 100}}, "surfaces": {"Ru(0001)": {"is": "bare Ru(0001)", "work_function_eV": {"r²SCAN+rVV10": 5.15}}, "HfO₂": {"is": "amorphous HfO₂ with 6.7 OH per nm²", "note": "This is one patch of 1.2 nm² of one glass, whose sites differ from each other and from other patches'.", "slab's_band_edges_from_the_vacuum_eV": {"r²SCAN+rVV10": {"highest_filled": -5.69, "lowest_empty": -1.4}, "HSE06-D3(BJ)": {"highest_filled": -6.39, "lowest_empty": -1.07}}}}, "precursor_on_the_clean_surfaces": {"Ru(0001)": {"cell": "1.01 nm², 64 atoms before the gas, 3×3 k-points and 510 eV", "whole_molecule": {"held_by": "4 bonds between its Hf and the face's Ru and 10 bonds between its I and the face's Ru", "shortest_distances_Å": {"its Hf to the face's Ru": 2.44, "its I to the face's Ru": 2.74}, "its_most_stretched_bond": "Hf–I, by 19%", "bader_charge_of_the_bound_molecule_e": 0.06, "binding_energy_eV": {"r²SCAN+rVV10": -5.67, "rev-vdW-DF2": -5.01, "optB88-vdW": -4.68, "spread": "0.99 eV (17%)"}, "vibrations": "calculated", "desorption": {"log10_prefactor_per_second_at_250_C": 17.5, "log10_rate_constant_per_second": {"r²SCAN+rVV10": [-48.7, -36.0, -27.4], "rev-vdW-DF2": [-40.9, -29.7, -22.1], "optB88-vdW": [-36.9, -26.5, -19.4], "spread": [11.8, 9.5, 8.0]}}}, "fastest_reaction_by_r²SCAN+rVV10_at_250_C": {"equation": "HfI₄ → HfI₃* + I*", "doubts": ["Some of these results are doubtful; see the notes after them."], "sort": "scission of its Hf–I bond", "lengths_at_its_top_Å": {"Hf–I, parting": 3.47}, "bader_charge_of_the_gas's_atoms_at_its_end_e": 0.1, "reaction_energy_eV": {"r²SCAN+rVV10": -5.75, "rev-vdW-DF2": -5.07, "optB88-vdW": -4.72, "spread": "1.03 eV (18%)"}, "vibrations": "calculated", "log10_prefactor_per_second_at_250_C": 12.1, "notes_on_the_results": {"doubts": ["By r²SCAN+rVV10 at 250 °C its product mostly falls back, so its rate rests on the assumed further step, and would be higher if that is quicker, as when its parts move apart on the metal or one of them desorbs.", "Its reaction energy is that of a lower form of the product, to which no way was calculated."]}}}, "HfO₂": {"cell": "1.19 nm², 105 atoms before the gas, 1×1 k-points and 540 eV", "whole_molecule": {"held_by": "2 bonds between its Hf and the face's O, 1 bond between its I and the face's Hf and 1 hydrogen bond between its I and the face's H", "shortest_distances_Å": {"its Hf to the face's O": 2.12, "its I to the face's Hf": 3.34, "its I to the face's H": 2.65}, "its_most_stretched_bond": "Hf–I, by 9%", "bader_charge_of_the_bound_molecule_e": -0.06, "binding_energy_eV": {"r²SCAN+rVV10": -2.93, "rev-vdW-DF2": -2.4, "optB88-vdW": -2.66, "HSE06-D3(BJ)": -3.43, "ωB97M-V": -3.24, "spread": "1.03 eV (35%)"}, "vibrations": "calculated", "desorption": {"log10_prefactor_per_second_at_250_C": 18.2, "log10_rate_constant_per_second": {"r²SCAN+rVV10": [-15.3, -8.9, -4.6], "rev-vdW-DF2": [-9.0, -3.8, -0.3], "optB88-vdW": [-12.1, -6.3, -2.4], "HSE06-D3(BJ)": [-21.3, -13.7, -8.6], "ωB97M-V": [-19.0, -11.9, -7.1], "spread": [12.3, 9.9, 8.3]}}}, "fastest_reaction_by_r²SCAN+rVV10_at_250_C": {"equation": "O–H* + HfI₄ → O–HfI₃* + HI", "sort": "exchange of its I with the face's O–H", "lengths_at_its_top_Å": {"O–H, parting": 1.58, "H–I, forming": 1.71, "Hf–O, forming": 1.9}, "reaction_energy_with_the_by_product_in_the_gas_eV": {"r²SCAN+rVV10": -1.89, "rev-vdW-DF2": -1.6, "optB88-vdW": -1.78, "HSE06-D3(BJ)": -2.25, "ωB97M-V": -2.11, "spread": "0.65 eV (34%)"}, "desorption_barrier_of_the_by_product_eV": {"r²SCAN+rVV10": 0.52, "rev-vdW-DF2": 0.42, "optB88-vdW": 0.55, "HSE06-D3(BJ)": 0.69, "ωB97M-V": 0.59, "spread": "0.27 eV (52%)"}, "vibrations": "calculated and estimated", "log10_prefactor_per_second_at_250_C": 12.4}, "other_reactions": [{"equation": "HfI₄ → HfI₃* + I*", "r²SCAN+rVV10": {"reaction_energy_eV": -2.54}, "notes_on_the_results": {"doubts": ["At 250 °C its product mostly falls back."]}}]}}, "inhibitor_on_the_clean_surfaces": {"Ru(0001)": {"cell": "1.01 nm², 64 atoms before the gas, 3×3 k-points and 540 eV", "whole_molecule": {"held_by": "1 bond between its O and the face's Ru", "shortest_distances_Å": {"its O to the face's Ru": 2.25}, "bader_charge_of_the_bound_molecule_e": 0.02, "binding_energy_eV": {"r²SCAN+rVV10": -1.01, "rev-vdW-DF2": -0.82, "optB88-vdW": -0.85, "spread": "0.19 eV (19%)"}, "vibrations": "calculated", "desorption": {"log10_prefactor_per_second_at_250_C": 16.4, "log10_rate_constant_per_second": {"r²SCAN+rVV10": [5.4, 7.5, 8.9], "rev-vdW-DF2": [7.6, 9.3, 10.5], "optB88-vdW": [7.2, 9.0, 10.2], "spread": [2.2, 1.8, 1.6]}}}, "fastest_reaction_by_r²SCAN+rVV10_at_250_C": {"equation": "EtOH → C₂H₅O* + H*, by C–H scission", "doubts": ["Some of these results are doubtful; see the notes after them."], "sort": "scission of one of its C–H bonds", "lengths_at_its_top_Å": {"C–H, parting": 1.52}, "bader_charge_of_the_gas's_atoms_at_its_end_e": -0.55, "reaction_energy_eV": {"r²SCAN+rVV10": -1.32, "rev-vdW-DF2": -1.01, "optB88-vdW": -0.89, "spread": "0.43 eV (33%)"}, "vibrations": "calculated", "log10_prefactor_per_second_at_250_C": 12.0, "notes_on_the_results": {"doubts": ["By r²SCAN+rVV10 at 250 °C its H could return within a second, so its rate holds only if that H is carried off."]}}, "other_reactions": [{"equation": "EtOH → OEt* + H*, by O–H scission", "r²SCAN+rVV10": {"reaction_energy_eV": -1.74}}]}, "HfO₂": {"cell": "1.19 nm², 105 atoms before the gas, 1×1 k-points and 540 eV", "whole_molecule": {"held_by": "1 bond between its O and the face's Hf and 1 hydrogen bond between its H and the face's O", "shortest_distances_Å": {"its O to the face's Hf": 2.28, "its H to the face's O": 1.73}, "its_most_stretched_bond": "O–H, by 4%", "bader_charge_of_the_bound_molecule_e": 0.01, "binding_energy_eV": {"rev-vdW-DF2": -1.04, "HSE06-D3(BJ)": -1.16, "ωB97M-V": -1.21}, "vibrations": "calculated", "desorption": {"log10_prefactor_per_second_at_250_C": 17.5, "log10_rate_constant_per_second": {"r²SCAN+rVV10": [4.4, 7.0, 8.6], "rev-vdW-DF2": [6.4, 8.5, 10.0], "optB88-vdW": [4.5, 7.0, 8.7], "HSE06-D3(BJ)": [4.9, 7.3, 9.0], "ωB97M-V": [4.4, 6.9, 8.6], "spread": [2.0, 1.6, 1.4]}}}, "fastest_reaction_by_r²SCAN+rVV10_at_250_C": {"equation": "OH* + EtOH → OEt* + H₂O", "sort": "condensation of its O–H with the face's O–H group", "lengths_at_its_top_Å": {"O–H, parting": 1.18, "H–O, forming": 1.24, "Hf–O, forming": 2.22}, "reaction_energy_with_the_by_product_in_the_gas_eV": {"r²SCAN+rVV10": -0.07, "rev-vdW-DF2": -0.04, "optB88-vdW": -0.09, "HSE06-D3(BJ)": -0.12, "ωB97M-V": -0.05, "spread": "0.08 eV"}, "desorption_barrier_of_the_by_product_eV": {"r²SCAN+rVV10": 0.97, "rev-vdW-DF2": 0.82, "optB88-vdW": 0.91, "HSE06-D3(BJ)": 0.85, "ωB97M-V": 0.98, "spread": "0.16 eV (16%)"}, "vibrations": "calculated", "log10_prefactor_per_second_at_250_C": 13.0}, "other_reactions": [{"equation": "EtOH → OEt* + H*, by O–H scission", "r²SCAN+rVV10": {"reaction_energy_eV": -1.04}, "notes_on_the_results": {"doubts": ["At 250 °C its product mostly falls back."]}}]}}, "inhibitor_layers": {"Ru(0001)": {"form": "a layer of C₂H₅O from EtOH, held by O–Ru bonds (EtOH → C₂H₅O* + ½ H₂)", "molecules_in_the_cell": 9, "molecules_per_nm2": 5.7, "height_Å": 4.6, "bonds_to_the_face": {"O–Ru": {"for_each_molecule": 2.6, "mean_Å": 2.17}}, "share_of_the_face_hidden_from_above": 0.93, "widest_opening_from_above_Å": 1.1, "widest_opening_with_one_missing_Å": 1.6, "energy_of_adding_the_first_eV": {"r²SCAN+rVV10": -1.15, "rev-vdW-DF2": -1.01, "optB88-vdW": -1.08, "spread": "0.14 eV (12%)"}, "loss_by_heat": {"equation": "C₂H₅O* → C₂H₄O + H*", "doubts": ["Some of these results are doubtful; see the notes after them."], "note": "In r²SCAN+rVV10 its top is crossed far faster than this, and the rate is set by the escape of what leaves.", "reaction_energy_with_the_by_product_adsorbed_eV": {"r²SCAN+rVV10": -0.02, "rev-vdW-DF2": -0.02, "optB88-vdW": 0.07, "spread": "0.09 eV"}, "reaction_energy_with_the_by_product_in_the_gas_eV": {"r²SCAN+rVV10": 1.34, "rev-vdW-DF2": 1.13, "optB88-vdW": 1.29, "spread": "0.21 eV (16%)"}, "vibrations": "calculated", "log10_rate_per_molecule_per_second": {"r²SCAN+rVV10": [3.2, 6.1, 8.0], "rev-vdW-DF2": [5.7, 8.0, 9.2], "optB88-vdW": [4.8, 7.2, 8.6], "spread": [2.5, 1.9]}, "notes_on_the_results": {"doubts": ["The layer is crowded, in that its weakest molecule gains 0.6 eV less than a lone one in r²SCAN+rVV10. Any one molecule's loss can relieve that, so a fast loss may only thin the layer."]}}, "loss_by_H₂O": {"equation": "C₂H₅O* + H₂O → EtOH + OH*", "doubts": ["Some of these results are doubtful; see the notes after them."], "note": "In r²SCAN+rVV10 its top is crossed far faster than this, and the rate is set by the escape of what leaves.", "reaction_energy_with_the_by_product_adsorbed_eV": {"r²SCAN+rVV10": -0.52, "rev-vdW-DF2": -0.3}, "reaction_energy_with_the_by_product_in_the_gas_eV": {"r²SCAN+rVV10": 0.42, "optB88-vdW": 0.4}, "vibrations": "calculated", "log10_rate_per_molecule_per_second": {"r²SCAN+rVV10": [1.8, 2.8, 3.4], "rev-vdW-DF2": [2.7, 3.3, 3.3], "optB88-vdW": [2.1, 3.0, 3.3], "spread": [0.9, 0.5, 0.1]}, "notes_on_the_results": {"doubts": ["This is of H₂O's binding. The face has rearranged under the bound molecule, in that 2 of its Ru–O bonds parted. The binding includes that, and no barrier to it was searched for.", "The layer is crowded, in that its weakest molecule gains 0.6 eV less than a lone one in r²SCAN+rVV10. Any one molecule's loss can relieve that, so a fast loss may only thin the layer."]}}}, "HfO₂": {"form": "a layer of C₂H₅O from EtOH, held by O–Hf bonds, in place of some of the face's OH (EtOH + OH* → C₂H₅O* + H₂O)", "molecules_in_the_cell": 7, "molecules_per_nm2": 5.9, "height_Å": 2.4, "bonds_to_the_face": {"O–Hf": {"for_each_molecule": 1.7, "mean_Å": 2.14}}, "share_of_the_face_hidden_from_above": 0.85, "widest_opening_from_above_Å": 3.0, "widest_opening_with_one_missing_Å": 3.3, "face's_protons_left_in_the_cell": {"O–H": 1}, "energy_of_adding_the_first_eV": {"r²SCAN+rVV10": -0.16, "rev-vdW-DF2": -0.15, "optB88-vdW": -0.19, "HSE06-D3(BJ)": -0.18, "ωB97M-V": -0.16, "spread": "0.04 eV (25%)"}, "loss_by_heat": {"equation": "C₂H₅O* + H* → EtOH", "reaction_energy_with_the_by_product_in_the_gas_eV": {"r²SCAN+rVV10": 1.13, "rev-vdW-DF2": 0.88, "optB88-vdW": 1.02, "HSE06-D3(BJ)": 1.08, "ωB97M-V": 1.12, "spread": "0.25 eV (22%)"}, "vibrations": "calculated", "log10_rate_per_molecule_per_second": {"r²SCAN+rVV10": [5.6, 8.0, 9.4], "rev-vdW-DF2": [8.4, 9.7, 10.4], "optB88-vdW": [6.9, 8.9, 10.0], "HSE06-D3(BJ)": [6.2, 8.4, 9.5], "ωB97M-V": [5.7, 7.9, 9.1], "spread": [2.8, 1.8, 1.3]}, "notes_on_the_results": {"doubts": ["The step C₂H₅O* + H* → EtOH uses up a cell's 1 remaining acidic H, so by itself it can take at most 1 of its 7 molecules, and only thins the layer."]}}, "loss_by_H₂O": {"equation": "C₂H₅O* + H₂O → EtOH + OH*", "reaction_energy_with_the_by_product_in_the_gas_eV": {"r²SCAN+rVV10": 0.16, "rev-vdW-DF2": 0.16, "optB88-vdW": 0.26, "HSE06-D3(BJ)": 0.21, "ωB97M-V": 0.21, "spread": "0.10 eV (62%)"}, "vibrations": "calculated", "log10_rate_per_molecule_per_second": {"r²SCAN+rVV10": [3.8, 5.2, 5.0], "rev-vdW-DF2": [4.8, 4.5, 4.1], "optB88-vdW": [3.3, 4.5, 4.5], "HSE06-D3(BJ)": [4.3, 4.2, 3.9], "ωB97M-V": [3.2, 4.5]}}}}, "precursor_on_a_full_layer": {"Ru(0001)": {"note": "These take the layer as given, though r²SCAN+rVV10 doesn't show it to stay at 150 or 250 or 350 °C.", "cell": "1.57 nm², with 172 atoms in the slab and its layer, 2×2 k-points and a cutoff of 540 eV", "doubts": ["Some of these results are doubtful; see the notes after them."], "whole_molecule": {"held_by": "no bond or hydrogen bond, going by distances", "shortest_distances_Å": {"its I to an inhibitor's H": 3.17}, "height_of_its_Hf_above_the_undisturbed_layer's_highest_heavy_atom_Å": 3.0, "bader_charge_of_the_bound_molecule_e": -0.02, "binding_energy_eV": {"r²SCAN+rVV10": -0.57, "rev-vdW-DF2": -0.5, "optB88-vdW": -0.71, "spread": "0.21 eV (37%)"}, "vibrations": "estimated", "desorption": {"log10_rate_constant_per_second": {"r²SCAN+rVV10": [12.3, "at once", "at once"], "rev-vdW-DF2": ["at once", "at once", "at once"], "optB88-vdW": [10.6, 12.0, 12.9]}}}, "fastest_reaction_by_r²SCAN+rVV10_at_250_C": {"doubts": ["Its top is a structure with the whole precursor held where its way in between the inhibitors was hardest in the learned potential.", "Some of these results are doubtful; see the notes after them."], "sort": "scission of its Hf–I bond", "vibrations": "from the clean face and estimated", "log10_prefactor_per_second_at_250_C": 12.7, "notes_on_the_results": {"doubts": ["A constrained structure stands in for its transition state, so its rate is rough.", "Its product is a neutral HfC₄H₁₀O₂I₂ with no bond to the face or the layer, which could desorb. That wasn't calculated, so its rate isn't that of anything's staying, and leaves out any escape before that product falls back.", "The search moved inhibitors by up to 5.4 Å across the face, and the energies include that. No barrier to those moves was calculated, so the layer may block more than this shows.", "Other bonds changed too, or an inhibitor was pushed up, and the energies include that."]}}, "notes_on_the_results": {"doubts": ["The whole precursor also has a lower state between the inhibitors. In r²SCAN+rVV10 it lies at -1.35 eV from the gas, and a held structure on that way in at +0.44. The rates don't wait in it, and so may be too high where it's cool."]}}, "HfO₂": {"note": "These take the layer as given, though r²SCAN+rVV10 doesn't show it to stay at 150 or 250 or 350 °C.", "cell": "1.19 nm², with 147 atoms in the slab and its layer, 1×1 k-points and a cutoff of 540 eV", "not_searched": ["The clean face's reaction HfI₄ → HfI₃* + I* wasn't searched here."], "whole_molecule": {"held_by": "no bond or hydrogen bond, going by distances", "shortest_distances_Å": {"its I to an inhibitor's H": 2.94}, "height_of_its_Hf_above_the_undisturbed_layer's_highest_heavy_atom_Å": 0.4, "bader_charge_of_the_bound_molecule_e": 0.07, "binding_energy_eV": {"r²SCAN+rVV10": -0.69, "rev-vdW-DF2": -0.6, "optB88-vdW": -0.91, "HSE06-D3(BJ)": -1.08, "ωB97M-V": -0.87, "spread": "0.48 eV (70%)"}, "vibrations": "estimated", "desorption": {"log10_prefactor_per_second_at_250_C": 17.8, "log10_rate_constant_per_second": {"r²SCAN+rVV10": [10.9, 12.2, 13.1], "rev-vdW-DF2": [11.9, "at once", "at once"], "optB88-vdW": [8.2, 10.1, 11.3], "HSE06-D3(BJ)": [6.3, 8.5, 10.0], "ωB97M-V": [8.7, 10.5, 11.6], "spread": [5.6, null, null]}}}, "other_reactions": [{"doubts": ["Some of these results are doubtful; see the notes after them."], "r²SCAN+rVV10": {"reaction_energy_with_the_by_product_in_the_gas_eV": -0.19}, "notes_on_the_results": {"doubts": ["Its saddle wasn't followed down to the reactants and the products.", "Other bonds changed too, or an inhibitor was pushed up, and the energies include that."]}}]}}, "precursor_on_a_layer_with_one_molecule_missing": {"Ru(0001)": {"note": "These take the layer as given, though r²SCAN+rVV10 doesn't show it to stay at 150 or 250 or 350 °C.", "cell": "1.57 nm², with 164 atoms in the slab and its layer, 2×2 k-points and a cutoff of 540 eV", "whole_molecule": {"held_by": "no bond or hydrogen bond, going by distances", "shortest_distances_Å": {"its Hf to an inhibitor's H": 3.17}, "height_of_its_Hf_above_the_undisturbed_layer's_highest_heavy_atom_Å": 3.3, "bader_charge_of_the_bound_molecule_e": -0.01, "binding_energy_eV": {"r²SCAN+rVV10": -0.49, "rev-vdW-DF2": -0.42, "optB88-vdW": -0.61, "spread": "0.19 eV (39%)"}, "vibrations": "estimated", "desorption": {"log10_rate_constant_per_second": {"r²SCAN+rVV10": ["at once", "at once", "at once"], "rev-vdW-DF2": ["at once", "at once", "at once"], "optB88-vdW": [11.8, 13.0, "at once"]}}}, "notes_on_the_results": {"doubts": ["The whole precursor binds more strongly once it has entered between the inhibitors, which is listed as a reaction."]}}}, "comparison": {"about": "These are calculated steps on ideal slabs, and no forecast of whether or where a film grows, even where the methods agree. A rule that we built on such steps called 22 of 50 published cases of selective deposition rightly (44%), where always saying “no selectivity” gets 25. What follows comes from the same states as the rates above. The precursor's uptake is how often an empty site gains it for at least a second. Where the bound molecule stays that long, every collision is assumed to count, less any that a calculated saddle before that state turns back. Otherwise it's the collisions times the chance of its likeliest reaction that leaves its central atom there. It has a range where a product can fall back or carry that atom off, or where the whole molecule, if it ignored its neighbours, would fill most sites but leaves within a second, as the further step that uses that state up takes a second or no time. Where r²SCAN+rVV10 has a by-product leave within that second, its calculated exit is the further step, and gives no range. By our own criterion the inhibitor stays where a lone molecule takes the layer's form within 100 s at 100 Pa, and then can't return to the gas within a second. A form that loses an H to a metal, or an acidic one to a bare metallic nitride's N or a metal's adsorbed O (whose hop to the metal is assumed), stays instead unless it's over 0.2 eV uphill in free energy, with that H adsorbed or gone as H₂ at 0.1 Pa, and always where we lack the H's energy. The layer is then taken to be complete, unless heat removes one of its molecules, or takes one over the top of a scission on a metal (other than a β hydrogen's), within a second, which may only thin it, and the precursor then has no rate. Nor has it where a form that wouldn't last crosses such a top, or loses one of two fragments other than H, sooner than it returns to the gas. Otherwise, where no form stays the surface is taken to be clean, though a few molecules may still break there, and where only another form does, whose layer wasn't calculated, the precursor has no rate. A layer is full by our own cut-off on what a further molecule gains, and a missing molecule's site is as it was before the inhibitor came. Further bonds, cross-links and reactions of a molecule's leftover ligands are left out, and only a few sorts of loss were searched. A form that has given off a by-product is assumed not to return, though on a hydroxylated oxide it might, by taking a neighbouring OH's proton.", "the_inhibitor's_fate": {"Ru(0001)": {"r²SCAN+rVV10": ["thins or decomposes", "thins or decomposes", "thins or decomposes"], "rev-vdW-DF2": ["thins or decomposes", "thins or decomposes", "thins or decomposes"], "optB88-vdW": ["thins or decomposes", "thins or decomposes", "thins or decomposes"]}, "HfO₂": {"r²SCAN+rVV10": ["is thinned by heat", "is thinned by heat", "is thinned by heat"], "rev-vdW-DF2": ["is thinned by heat", "is thinned by heat", "is thinned by heat"], "optB88-vdW": ["is thinned by heat", "is thinned by heat", "is thinned by heat"], "HSE06-D3(BJ)": ["is thinned by heat", "is thinned by heat", "is thinned by heat"], "ωB97M-V": ["is thinned by heat", "is thinned by heat", "is thinned by heat"]}}, "log10_of_the_precursor's_uptake_on_Ru(0001)_over_that_on_HfO₂": {"without the inhibitor": {"r²SCAN+rVV10": [0.0, 0.0, 0.0], "rev-vdW-DF2": [0.0, 0.0, 0.0], "optB88-vdW": [0.0, 0.0, 0.0], "spread": [0.0, 0.0, 0.0]}}, "at_250_C": {"the inhibitor": "By r²SCAN+rVV10, on Ru(0001) the inhibitor thins or decomposes, and on HfO₂ it is thinned by heat. On Ru(0001) the layer's form lasts only if the H that it loses is carried off. On Ru(0001) heat removes a better-held molecule of the layer in about 10^-6 s (C₂H₅O* → C₂H₄O + H*, +1.3 eV). What that leaves can differ from the calculated gap. On Ru(0001) H₂O removes a better-held molecule of the layer in about 10^-3 s (C₂H₅O* + H₂O → EtOH + OH*, +0.4 eV), which may only thin it, as it's crowded. What that leaves can differ from the calculated gap. On HfO₂ heat removes a better-held molecule of the layer in about 10^-8 s (C₂H₅O* + H* → EtOH, +1.1 eV), but that uses up the acidic H, and so only thins it. What that leaves can differ from the calculated gap. On HfO₂ H₂O removes a better-held molecule of the layer in about 10^-5 s (C₂H₅O* + H₂O → EtOH + OH*, +0.2 eV). What that leaves can differ from the calculated gap.", "without the inhibitor": "By r²SCAN+rVV10, on Ru(0001) the precursor binds by 5.7 eV and stays, and is assumed to be taken up at every collision, which is an upper limit, as any barrier on its way in is left out. On HfO₂ the precursor binds by 2.9 eV and stays, and is assumed to be taken up at every collision, which is an upper limit, as any barrier on its way in is left out. Its calculated uptake is within tenfold on the two by all 3 methods. It's over 1 s⁻¹ on both by all 3 methods."}}, "run_times": {"about": "Measured hours of all the calculations that this pair draws on, most of which other records share. A card is a GPU.", "programs": ["dft", "dft", "PET-MAD-S 1.6.0", "dft-python", "simple-dftd3 1.7"], "r²SCAN+rVV10": {"core_hours": 1821.71, "card_hours": 0.07}, "rev-vdW-DF2": {"core_hours": 311.57}, "optB88-vdW": {"core_hours": 279.39}, "HSE06-D3(BJ)": {"core_hours": 76.97, "card_hours": 0.24}, "ωB97M-V": {"core_hours": 309.52, "card_hours": 0.5}, "searches, and other runs": {"core_hours": 896.36, "card_hours": 0.3}}}